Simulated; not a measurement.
{"formula": "Sr2GdCu2RuO8", "space_group": "P4/mmm", "property": "relaxed structure and formation energy", "method": {"name": "r²SCAN+U (U = 3 eV on Cu)", "program": "dft", "known_error": "On oxides, oxysalts and halides of mono- and divalent Cu in our tests, each left out of the fit of its elements' energies, it missed measured formation enthalpies by 0.02 eV per atom on average. Its competing phases and elements may have used any of our builds. Put on one zero, their energies agreed within 0.13 meV per atom in nine of ten, but about one magnetic run in fifty ended in another state."}, "notes": ["A learned potential took the relaxation's first steps, and DFT finished it. No distortion of lower symmetry was looked for, except any that an order of spins or orbitals brings, so the crystal may be unstable against one.", "The hull is built from a list of measured and predicted phases of these elements, in the same method. Most of those were relaxed by a learned potential and then loosely by DFT, which in a few left the potential's cell as it was.", "The energies of the metals with a U, and of O₂, F₂ and Cl₂, each have a shift that is fitted to measured formation enthalpies.", "A label such as O1 counts that element's sites, in the structure's order.", "A real form can lie above another if it is made at high pressure or temperature. DFT can also misrank two forms, as r²SCAN puts rutile above anatase, and hcp Co above bcc.", "Its gap is called direct or indirect in the zone of the magnetic cell, which is twice as large as the crystal's primitive cell and folds its bands.", "The calculation leaves out spin–orbit coupling, which is strong on Ru, and can change or remove the moments, and with them the order and any gap.", "r²SCAN+U can choose the wrong magnetic order, or give one to a crystal that really has none.", "Where Cu is beyond divalent, the gap and the moments can be false: r²SCAN with a U gave both to LaCuO₃, whose films are paramagnetic metals (Wang et al., arXiv:2504.07369, 2025)."], "caution": "Some of these results are doubtful; see the notes after them.", "values": {"formation_energy_eV_per_atom": -2.185, "energy_above_hull_meV_per_atom": 28, "band_gap_eV": 0.36, "gap_is_direct": false, "least_direct_gap_eV": 0.66, "density_g_per_cm3": 6.68, "volume_Å3_per_atom": 12.23, "magnetic_order": "antiferromagnetic", "kind_of_order_is_decided_in_this_method": true, "net_moment_μB_per_formula_unit": 0.0, "dimensions_of_bonding": 3, "is_polar": false, "nearest_neighbours_Å": {"Cu–O": 1.93, "Ru–O": 1.93, "Gd–O": 2.43, "Sr–O": 2.74}, "neighbours": {"Sr": "12 O (4 at 2.74, 4 at 2.82 and 4 at 2.95 Å) [SrO₁₂ cuboctahedron]", "Gd": "8 O at 2.43 Å [GdO₈ cube]", "Cu": "5 O (4 at 1.93 and 1 at 2.20 Å) [CuO₅ square pyramid]", "Ru": "6 O at 1.93 Å [RuO₆ octahedron]", "O1": "2 Ru at 1.93 Å (180° apart) and 4 Sr at 2.95 Å", "O2": "1 Ru at 1.93 Å, 1 Cu at 2.20 Å (Ru–O–Cu 180°) and 4 Sr at 2.74 Å", "O3": "2 Cu at 1.93 Å (171° apart), 2 Gd at 2.43 Å and 2 Sr at 2.82 Å"}, "shortest_distances_of_other_pairs_Å": {"Gd–Cu": 3.18, "Cu–Cu": 3.27, "Sr–Cu": 3.32, "Sr–Ru": 3.52, "Sr–Gd": 3.53, "Sr–Sr": 3.85, "Gd–Gd": 3.85, "Ru–Ru": 3.85}, "lowest_mixture_of_other_formulas": [{"formula": "Sr2GdRuO6", "space_group": "P2_1/c", "share_of_atoms": 0.714, "formation_energy_eV_per_atom": -2.773, "structure_is_from": "the Materials Project"}, {"formula": "CuO", "space_group": "C2/c", "share_of_atoms": 0.286, "formation_energy_eV_per_atom": -0.813, "structure_is_from": "the Materials Project"}], "energy_above_that_mixture_meV_per_atom": 28}, "structure": {"cell": {"a": 3.853, "c": 11.535}, "sites": [["Sr", "2g", 0, 0, 0.3062], ["Gd", "1a", 0, 0, 0], ["Cu", "2h", 0.5, 0.5, 0.1417], ["Ru", "1d", 0.5, 0.5, 0.5], ["O", "2e", 0, 0.5, 0.5], ["O", "2h", 0.5, 0.5, 0.3325], ["O", "4i", 0, 0.5, 0.1281]], "relaxed_in": "r²SCAN+U (U = 3 eV on Cu)", "before_relaxation": {"source": "a calculated one from the Materials Project", "space_group": "P4/mmm", "cell": {"a": 3.856, "c": 11.894}, "sites": [["Sr", "2g", 0, 0, 0.3079], ["Gd", "1a", 0, 0, 0], ["Cu", "2h", 0.5, 0.5, 0.1439], ["Ru", "1d", 0.5, 0.5, 0.5], ["O", "2e", 0, 0.5, 0.5], ["O", "2h", 0.5, 0.5, 0.3288], ["O", "4i", 0, 0.5, 0.1259]]}}, "notes_on_the_results": {"notes": ["Through its 12 O, Sr shares faces with 5 Sr, 1 Gd, 4 Cu and 4 Ru, and corners with 8 Sr and 4 Gd. Through its 8 O, Gd shares faces with 2 Sr, edges with 4 Gd and 8 Cu, and corners with 8 Sr. Through its 5 O, Cu shares faces with 4 Sr, edges with 4 Gd, and corners with 4 Cu (Cu–O–Cu 171°) and 1 Ru. Through its 6 O, Ru shares faces with 8 Sr, and corners with 2 Cu and 4 Ru (Ru–O–Ru 180°).", "The formation energy is relative to fcc Sr (ferromagnetic in r²SCAN, unlike the real metal; the moments lower that metal by about 8 meV per Sr atom), ferromagnetic hcp Gd, Cu's fitted energy, hcp Ru and O₂'s fitted energy.", "Another structure of this formula, one from the Materials Project in space group P4/mbm, lies 13 meV per atom below the crystal. That structure has a formation energy of −2.198 eV per atom and 12.2 Å³ per atom, and is listed with 28 atoms in its primitive cell. On its own mesh of k-points, that structure's gap is zero in r²SCAN+U (a full calculation may find another magnetic order, and a gap that differs by about 1 eV). The Materials Project or the COD lists a sample in that space group.", "The relaxed crystal is itself among the listed phases, one from the Materials Project, and the Materials Project or the COD lists a sample in its space group.", "Occupations of the d shells' natural orbitals, out of 1 for each spin, with U = 3 eV on Cu: Cu, majority 1.00 × 3, 0.98, 0.97 and minority 1.00 × 3, 0.97, 0.42.", "The electrons with a U may settle in several states, and this is the lowest that a search found in this cell.", "The crystal has moments on Ru, which has no U, and in our tests on such compounds the gap in r²SCAN+U was typically a third of HSE06's."]}, "run_times": {"relaxation_and_ground_state": ["r²SCAN+U single point, 10 runs (spin-polarised): from 15 s to 51 s (both of those: 14 atoms, 50 k-points) on 4 vCPUs (AMD EPYC), summing to 4.5 min.", "r²SCAN+U single point, 11 runs (spin-polarised): from 15 s (28 atoms, 72 k-points, light settings) to 29 s (28 atoms, 128 k-points) on 16 vCPUs (AMD EPYC), summing to 3.7 min.", "r²SCAN+U search for the lowest filling of the orbitals, 2 runs (spin-polarised, light settings): 21 s (28 atoms, 9 k-points) and 50 s (14 atoms, 16 k-points) on 4 vCPUs (AMD EPYC).", "r²SCAN+U relaxation, 3 runs (spin-polarised, 7 steps): from 35 s (14 atoms, 256 k-points) to 58 s (28 atoms, 128 k-points) on 16 vCPUs (AMD EPYC), summing to 2.4 min.", "r²SCAN+U single point with band energies, 3 runs (28 atoms, 128 k-points, spin-polarised): from 42 s (bands at 19 k-points) to 63 s (bands at 58 k-points) on 16 vCPUs, summing to 2.5 min.", "Together these used 2.7 vCPU-hours."]}}